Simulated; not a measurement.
{"formula": "NiAgSb4", "space_group": "P2_1/c", "property": "orbital make-up of the electronic states", "method": {"name": "r²SCAN, with Löwdin's projections of the states", "program": "our DFT code", "known_error": "In our tests on 61 crystals, our DFT code and VASP agreed within 0.05 eV on a centre and 1 point on a share nine times in ten, but another choice of orbitals often changes a share by 10 to 60% of itself, and typically moves a centre by 0.1 eV, or by 0.3 for an early metal's d and 0.7 for a metal's p."}, "notes": ["Our DFT code projects the states on free atoms' orbitals, made orthogonal by Löwdin's method, and our own script averages over energy, so counts and shares are approximate.", "A shell's centre is the mean energy of the middle 80% of its filled states, over all its element's atoms, and its marks are the means around their 10% and 90% points. Its count includes its share of the bonds, so a formally empty shell has one too.", "Energies are from the Fermi level, and states are counted down to −12 eV, or −17 for Sb 5s and Sb 5p. A shell may have gaps between its marks, so its centre is a mean and needn't be a level. Weight in a distant band can pull a mark far out, and the centre too.", "Densities of states are of both spins, and are converged to about 5%, except beside narrow peaks and in dips. Those at the Fermi level are averaged over about 0.1 eV, so beside a steep edge they take in its tail.", "The rest of the states lies in shells that aren't named, such as most elements' outer s, or in no orbital, as between the atoms. Most metals' empty p shells aren't projected on, so their neighbours' counts and shares take in part of that weight.", "These states are calculated without spin–orbit coupling, which would split Sb 5p."], "values": {"filled_shells": {"Ni 3d": {"electrons_per_atom": 8.9, "centre_eV": -2.41, "lower_mark_eV": -3.6, "upper_mark_eV": -1.4}, "Ag 4d": {"electrons_per_atom": 9.7, "centre_eV": -5.53, "lower_mark_eV": -6.1, "upper_mark_eV": -4.5}, "Sb 5s": {"electrons_per_atom": 1.8, "centre_eV": -9.31, "lower_mark_eV": -11.5, "upper_mark_eV": -4.0}, "Sb 5p": {"electrons_per_atom": 3.3, "centre_eV": -3.14, "lower_mark_eV": -7.1, "upper_mark_eV": -0.7}}, "states_at_the_fermi_level_per_eV_per_atom": 0.53, "mean_states_per_eV_per_atom_in_ranges_from_the_fermi_level": {"−1.5 to 0 eV": 0.51, "−0.3 to 0 eV": 0.4, "0 to 0.3 eV": 0.51, "0 to 1.5 eV": 0.46}, "shares_at_the_fermi_level_percent": {"Sb 5p": 68, "Ni 3d": 15, "Sb 5s": 8, "Ag 4d": 4, "the rest": 6}, "states_at_the_fermi_level_per_eV_per_atom_of_its_element": {"Ni 3d": 0.46, "Ag 4d": 0.11, "Sb 5s": 0.065, "Sb 5p": 0.54}}, "structure": {"cell": {"a": 6.552, "b": 6.498, "c": 6.496, "beta": 90.5}, "sites": [["Ni", "2a", 0, 0, 0], ["Ag", "2d", 0.5, 0, 0.5], ["Sb", "4e", 0.1086, 0.1377, 0.639], ["Sb", "4e", 0.3533, 0.6165, 0.6137]], "relaxed_in": "r²SCAN", "starting_structure": "a calculated one from the Alexandria database"}, "ground_state": {"method": "r²SCAN", "program": "our DFT code", "energy_above_hull_meV_per_atom": 100, "magnetic_order": "none"}, "notes_on_the_results": {"notes": ["Within 1.5 eV of the Fermi level the density of states, per eV and atom and averaged over about 0.1 eV, is highest (0.65) at −1.25 eV. Within 1.5 eV of the Fermi level it is lowest (0.32) at +1.10 eV."]}, "run_times": {"this_property": ["Our DFT code, r²SCAN single point with density of states (12 atoms, 6×6×6 k-mesh, 10×10×10 k-mesh for the density of states): 98 s on 16 vCPUs (Intel Xeon)."]}}